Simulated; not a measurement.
{"material": "Sr(111) on Ta-ended Ta₂N(10−11) (ε-Fe₂N structure)", "family": "metal films on conducting carbides and nitrides", "design": {"metal": "Sr(111)", "substrate": "Ta2N(10-11):Ta"}, "interface": "Sr(111) on Ta-ended Ta₂N(10−11) (ε-Fe₂N structure)", "metal_structure": "fcc", "model": "A clean film on a clean face, at 0 K. It is strained to a common cell with at least six of its atoms to a layer, and never to a smaller one or a multiple of that, even where the two lattices match, so it usually meets the face at many different sites. The work of adhesion is the work to part them, or twice the metal's surface energy if that is less. The contact angle follows from it by the Young–Dupré equation.", "method": "r²SCAN+rVV10 with PAW at 450 eV, in the DFT code. The learned potential PET-MAD searched for the face's reconstruction and the film's placing, and DFT relaxed the lowest that it found, with the ceramic's lower half held and the film's outer layers rigid. There is no dipole correction. Each material's crystal and surface energy, and an insulator's band edges, were calculated once beforehand, and aren't among this design's timed runs.", "check_against_measurements": {"summary": "The work of adhesion was compared with published wetting, mostly read at second hand (Samsonov 1980, Xiao 1996, Nicholas 1998, Frage 2002, and others). Nearly all is of liquid drops, whose works were divided by 0.78, the median ratio of the liquids' measured tensions to the calculated surface energies. Only six pairs on these crystals were scored, too few for a verdict. Changes between Ag, Cu, Co and Ni on TiN were 0.89 J/m² off, against 1.68 for predicting none. The one change of substrate was 2.7 J/m² off, against a single doubtful angle for Co on ZrN, so the least change is supported only for a change of metal. On TiN and TiC, Ag, Cu, Co and Sn came out 0.5 to 1.2 J/m² too high. Pairs that reacted in the laboratory or were disputed were left out, though some are allowed here, such as Co on TiC. The angle was not scored, and the height is unchecked. Those six are all on the rock salt structure. Two that were found later, Cu on Mo₂C and Ag on Ti₂SnC, were missed by 0.1 and 0.2 J/m². The second was calculated to wet fully, so its value is just twice silver's surface energy. The other structures are unchecked, as are films of Sb, Bi and compounds.", "properties": {"work of adhesion": {"bar": "missed, with an error in a change of 1.30 J/m² where at most 0.45 was allowed, on 4 independent changes where 8 were needed", "least_change_taken_as_resolved": "1.5 J/m²"}}}, "warnings": ["This face's ending names its highest atoms, or an ionic crystal's highest cation, which needn't make up its whole outer plane.", "To fit the cell, the film is strained by over 7% in one direction, far more than a thick film would hold. The work to part is that strained film's, while the metal's surface energy, which sets the contact angle and caps the work of adhesion, is the unstrained one."], "caution": "Some of these results are doubtful; see the notes after them.", "work_of_adhesion_J_per_m2": 0.86, "work_to_part_J_per_m2": 2.34, "work_to_part_before_sides_relax_J_per_m2": 2.69, "work_to_part_by_PET_MAD_J_per_m2": 1.94, "contact_angle_degrees": 0, "metal_surface_energy_J_per_m2": 0.43, "ceramic_surface_energy_mean_of_both_faces_J_per_m2": 3.28, "first_layer_above_highest_ceramic_atom_angstrom": 2.0, "first_layer_to_nearest_ceramic_atom": {"Sr–Ta": {"least_angstrom": 3.15, "mean_angstrom": 3.32}, "Sr–N": {"least_angstrom": 2.73, "mean_angstrom": 3.71}}, "in_the_top_angstrom_of_a_cell_of_the_bare_face": "3 Ta", "area_angstrom2": 106.4, "film_principal_strains": [0.0523, -0.0936], "angle_as_laid_between_film_shortest_in_plane_bond_and_face_shortest_repeat_degrees": 13.0, "k_mesh": [4, 2, 1], "crystals": ["Ta₂N is indexed in P-31m, with a = 5.279 Å, c = 4.921 Å, as DFT relaxed it. It started from the Materials Project's entry mp-1079438, which PET-MAD relaxed first."], "structure_relaxed_by_PET_MAD": {"cell_angstrom": [[5.286, 4.913, 0.0], [-11.078, 9.826, 0.0], [0.0, 0.0, 32.954]], "elements": ["Ta", "Ta", "Ta", "Ta", "Ta", "Ta", "Ta", "Ta", "Ta", "N", "N", "N", "Ta", "Ta", "Ta", "N", "N", "N", "Ta", "Ta", "Ta", "N", "N", "N", "Ta", "Ta", "Ta", "Ta", "Ta", "Ta", "Ta", "Ta", "Ta", "Ta", "Ta", "Ta", "N", "N", "N", "Ta", "Ta", "Ta", "N", "N", "N", "Ta", "Ta", "Ta", "N", "N", "N", "Ta", "Ta", "Ta", "Ta", "Ta", "Ta", "Ta", "Ta", "Ta", "Ta", "Ta", "Ta", "N", "N", "N", "Ta", "Ta", "Ta", "N", "N", "N", "Ta", "Ta", "Ta", "N", "N", "N", "Ta", "Ta", "Ta", "Sr", "Sr", "Sr", "Sr", "Sr", "Sr", "Sr", "Sr", "Sr", "Sr", "Sr", "Sr", "Sr", "Sr", "Sr", "Sr", "Sr", "Sr", "Sr", "Sr", "Sr", "Sr", "Sr", "Sr", "Sr", "Sr", "Sr", "Sr"], "positions_angstrom": [[-4.109, 8.15, 14.507], [-2.19, 3.322, 14.526], [-6.142, 13.067, 14.576], [-6.692, 7.656, 14.08], [0.528, 7.727, 14.046], [2.364, 2.724, 14.129], [-3.749, 10.852, 13.689], [-1.803, 5.976, 13.67], [0.102, 1.006, 13.668], [-1.652, 10.642, 13.42], [0.292, 5.772, 13.424], [-8.888, 10.628, 13.432], [-4.823, 5.637, 13.134], [2.403, 5.644, 13.158], [-6.778, 10.536, 13.183], [-3.363, 7.189, 12.818], [-1.426, 2.286, 12.866], [-5.32, 12.088, 12.878], [-9.137, 8.725, 12.611], [-1.904, 8.754, 12.572], [0.033, 3.852, 12.625], [-7.0, 8.609, 12.24], [0.236, 8.62, 12.203], [2.159, 3.7, 12.261], [-4.853, 8.461, 11.912], [-2.897, 3.548, 11.906], [-6.787, 13.374, 11.937], [-7.197, 6.636, 11.384], [0.04, 6.639, 11.379], [-9.112, 11.552, 11.39], [-2.887, 6.426, 10.888], [-0.958, 1.517, 10.904], [-4.834, 11.337, 10.912], [-7.185, 9.474, 10.277], [0.037, 9.478, 10.257], [1.965, 4.562, 10.28], [-5.033, 9.366, 9.996], [-3.102, 4.453, 9.996], [4.115, 4.453, 9.996], [-10.112, 9.261, 9.728], [-2.895, 9.261, 9.728], [-0.965, 4.348, 9.728], [-1.424, 10.784, 9.438], [0.506, 5.871, 9.438], [-8.641, 10.784, 9.438], [-5.249, 7.405, 9.107], [1.968, 7.405, 9.107], [-7.18, 12.318, 9.107], [-3.124, 7.325, 8.883], [-1.193, 2.412, 8.883], [-5.054, 12.238, 8.883], [-2.916, 12.102, 8.646], [-0.985, 7.188, 8.646], [0.946, 2.275, 8.646], [-3.265, 5.369, 8.083], [3.951, 5.369, 8.083], [-5.196, 10.282, 8.083], [-1.098, 9.999, 7.452], [0.833, 5.086, 7.452], [-8.314, 9.999, 7.452], [-3.331, 8.173, 6.89], [-1.4, 3.26, 6.89], [-5.261, 13.086, 6.89], [-8.413, 8.068, 6.614], [-1.196, 8.068, 6.614], [0.734, 3.155, 6.614], [-6.277, 8.058, 6.505], [0.939, 8.058, 6.505], [2.87, 3.144, 6.505], [-4.723, 9.529, 6.042], [-2.792, 4.616, 6.042], [4.425, 4.616, 6.042], [-3.233, 11.056, 5.957], [-1.303, 6.143, 5.957], [0.628, 1.229, 5.957], [-6.467, 6.242, 5.5], [0.75, 6.242, 5.5], [-8.397, 11.155, 5.5], [-4.422, 5.922, 5.64], [2.795, 5.922, 5.64], [-6.352, 10.836, 5.64], [-6.744, 16.215, 16.937], [-7.945, 12.692, 17.598], [-14.56, 15.551, 16.76], [-10.594, 14.954, 16.104], [-16.296, 20.036, 16.811], [-12.614, 19.253, 16.024], [-14.612, 23.934, 16.061], [-8.178, 14.887, 20.746], [-4.351, 15.373, 20.507], [-10.494, 18.256, 20.227], [-6.628, 18.998, 20.311], [-12.944, 21.819, 19.89], [-9.087, 22.588, 20.428], [-16.834, 21.114, 20.742], [-6.836, 16.76, 23.952], [-8.274, 12.549, 23.952], [-9.246, 20.27, 23.952], [-10.684, 16.058, 23.952], [-11.656, 23.779, 23.952], [-13.094, 19.568, 23.952], [-15.504, 23.077, 23.952], [-5.074, 18.398, 27.454], [-6.512, 14.187, 27.454], [-12.77, 16.994, 27.454], [-8.922, 17.696, 27.454], [-15.18, 20.504, 27.454], [-11.332, 21.206, 27.454], [-13.742, 24.715, 27.454]]}, "structure_relaxed_by_DFT": {"cell_angstrom": [[5.286, 4.913, 0.0], [-11.078, 9.826, 0.0], [0.0, 0.0, 32.954]], "elements": ["Ta", "Ta", "Ta", "Ta", "Ta", "Ta", "Ta", "Ta", "Ta", "N", "N", "N", "Ta", "Ta", "Ta", "N", "N", "N", "Ta", "Ta", "Ta", "N", "N", "N", "Ta", "Ta", "Ta", "Ta", "Ta", "Ta", "Ta", "Ta", "Ta", "Ta", "Ta", "Ta", "N", "N", "N", "Ta", "Ta", "Ta", "N", "N", "N", "Ta", "Ta", "Ta", "N", "N", "N", "Ta", "Ta", "Ta", "Ta", "Ta", "Ta", "Ta", "Ta", "Ta", "Ta", "Ta", "Ta", "N", "N", "N", "Ta", "Ta", "Ta", "N", "N", "N", "Ta", "Ta", "Ta", "N", "N", "N", "Ta", "Ta", "Ta", "Sr", "Sr", "Sr", "Sr", "Sr", "Sr", "Sr", "Sr", "Sr", "Sr", "Sr", "Sr", "Sr", "Sr", "Sr", "Sr", "Sr", "Sr", "Sr", "Sr", "Sr", "Sr", "Sr", "Sr", "Sr", "Sr", "Sr", "Sr"], "positions_angstrom": [[-4.037, 8.121, 14.513], [-2.137, 3.318, 14.514], [-6.088, 13.04, 14.572], [-6.652, 7.681, 14.075], [0.547, 7.736, 14.045], [2.419, 2.748, 14.089], [-3.729, 10.84, 13.652], [-1.789, 5.963, 13.631], [0.126, 0.996, 13.644], [-1.65, 10.653, 13.418], [0.285, 5.771, 13.416], [-8.882, 10.636, 13.418], [-4.815, 5.66, 13.103], [2.402, 5.678, 13.099], [-6.77, 10.563, 13.143], [-3.336, 7.185, 12.785], [-1.399, 2.278, 12.834], [-5.291, 12.087, 12.843], [-9.127, 8.74, 12.543], [-1.898, 8.766, 12.51], [0.035, 3.857, 12.544], [-6.988, 8.618, 12.218], [0.242, 8.627, 12.186], [2.164, 3.71, 12.22], [-4.832, 8.5, 11.91], [-2.886, 3.593, 11.908], [-6.769, 13.41, 11.93], [-7.183, 6.651, 11.37], [0.048, 6.654, 11.364], [-9.113, 11.562, 11.373], [-2.887, 6.44, 10.872], [-0.958, 1.527, 10.889], [-4.831, 11.351, 10.893], [-7.182, 9.469, 10.251], [0.04, 9.471, 10.236], [1.968, 4.555, 10.248], [-5.033, 9.366, 9.996], [-3.102, 4.453, 9.996], [4.115, 4.453, 9.996], [-10.112, 9.261, 9.728], [-2.895, 9.261, 9.728], [-0.965, 4.348, 9.728], [-1.424, 10.784, 9.438], [0.506, 5.871, 9.438], [-8.641, 10.784, 9.438], [-5.249, 7.405, 9.107], [1.968, 7.405, 9.107], [-7.18, 12.318, 9.107], [-3.124, 7.325, 8.883], [-1.193, 2.412, 8.883], [-5.054, 12.238, 8.883], [-2.916, 12.102, 8.646], [-0.985, 7.188, 8.646], [0.946, 2.275, 8.646], [-3.265, 5.369, 8.083], [3.951, 5.369, 8.083], [-5.196, 10.282, 8.083], [-1.098, 9.999, 7.452], [0.833, 5.086, 7.452], [-8.314, 9.999, 7.452], [-3.331, 8.173, 6.89], [-1.4, 3.26, 6.89], [-5.261, 13.086, 6.89], [-8.413, 8.068, 6.614], [-1.196, 8.068, 6.614], [0.734, 3.155, 6.614], [-6.277, 8.058, 6.505], [0.939, 8.058, 6.505], [2.87, 3.144, 6.505], [-4.723, 9.529, 6.042], [-2.792, 4.616, 6.042], [4.425, 4.616, 6.042], [-3.233, 11.056, 5.957], [-1.303, 6.143, 5.957], [0.628, 1.229, 5.957], [-6.467, 6.242, 5.5], [0.75, 6.242, 5.5], [-8.397, 11.155, 5.5], [-4.422, 5.922, 5.64], [2.795, 5.922, 5.64], [-6.352, 10.836, 5.64], [-6.864, 16.119, 16.888], [-7.948, 12.643, 17.612], [-14.418, 15.482, 16.712], [-10.58, 14.914, 16.05], [-16.326, 20.018, 16.727], [-12.577, 19.419, 15.998], [-14.617, 23.992, 16.045], [-8.211, 14.828, 20.753], [-4.36, 15.318, 20.422], [-10.534, 18.176, 20.071], [-6.663, 18.936, 20.248], [-12.951, 21.839, 19.736], [-9.129, 22.57, 20.332], [-16.838, 21.082, 20.664], [-6.821, 16.735, 23.884], [-8.259, 12.524, 23.884], [-9.231, 20.244, 23.884], [-10.669, 16.033, 23.884], [-11.641, 23.754, 23.884], [-13.079, 19.542, 23.884], [-15.489, 23.052, 23.884], [-5.059, 18.373, 27.386], [-6.497, 14.162, 27.386], [-12.755, 16.969, 27.386], [-8.907, 17.671, 27.386], [-15.165, 20.478, 27.386], [-11.317, 21.18, 27.386], [-13.727, 24.69, 27.386]]}, "work_of_adhesion_is_capped": "The calculated work to part is larger than the metal's own work of cohesion, so the work of adhesion is the latter. The work to part is the interface's, and a margin of under about 0.1 J/m² doesn't settle which would break first.", "notes_on_the_results": {"warnings": ["The first layer's atoms have moved sideways against one another by 0.8 Å in rms, so that layer has turned or rearranged under the rest of the film, and the results are for that structure. In PET-MAD this placing takes 1.94 J/m² to part, against a median of 1.93 for all 16."]}, "run_times": ["search of a film's placings with PET-MAD (109 atoms): 104 s on 16 vCPUs (AMD EPYC).", "r²SCAN+rVV10 relaxation of a slab, 5 runs (28 to 109 atoms): 32 to 284 s each on 16 vCPUs (AMD EPYC)."]}